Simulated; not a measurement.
{"formula": "Zr3Ir2In3", "space_group": "P-62m", "property": "plasma frequency and Fermi velocity", "method": {"name": "r²SCAN", "program": "The DFT code and BoltzTraP2 26.3.1", "known_error": "In our tests on 28 metals, its plasma frequencies missed the measured ones by 13% in the median and were mostly too high, most of all in the magnets Fe and FeSn, at 1.7 and 2.6 times the measured."}, "notes": ["BoltzTraP2 interpolated the bands from 720 irreducible k-points. The sums over the Fermi surface are at 300 K, without spin–orbit coupling. The plasma frequency is Drude's, unscreened. All electrons are taken to have one mean free path λ, which isn't calculated. Correlations that make electrons heavier are left out."], "structure": {"cell": {"a": 7.512, "c": 3.301}, "sites": [["Zr", "3f", 0.4227, 0, 0], ["Ir", "2d", "1/3", "2/3", 0.5], ["In", "3g", 0.7686, 0, 0.5]], "relaxed_in": "r²SCAN", "starting_structure": "a calculated one from the Open Quantum Materials Database"}, "values": {"plasma_frequency_eV": 3.33, "rms_fermi_velocity_1e5_m_per_s": 5.05, "resistivity_times_mean_free_path_1e-16_ohm_m2": 23.9, "lowest_plasma_frequency_eV": 2.19, "highest_plasma_frequency_eV": 4.86, "resistivity_times_mean_free_path_along_best_axis_1e-16_ohm_m2": 11.8, "resistivity_times_mean_free_path_along_worst_axis_1e-16_ohm_m2": 48.5}, "ground_state": {"method": "r²SCAN", "program": "dft", "energy_above_hull_meV_per_atom": 0, "magnetic_order": "none"}, "notes_on_the_results": {"notes": ["The plasma frequency is 2.19 eV in the ab plane and 4.86 along c, with a root mean square of 3.33. On their own k-mesh, these sums have 0.33 states per eV and atom at the Fermi level.", "The resistivity times λ is 48.5 × 10⁻¹⁶ Ω m² in the ab plane and 11.8 along c, with a harmonic mean of 23.9."]}, "run_times": {"this_property": ["r²SCAN single point with band energies, 2 runs (8 atoms, 324 k-points): 21 s (bands at 56 k-points) and 30 s (bands at 132 k-points) on 4 vCPUs (AMD EPYC).", "r²SCAN single point with band energies, 5 runs (8 atoms, 324 k-points): from 16 s (bands at 285 k-points) to 29 s (bands at 720 k-points) on 16 vCPUs (AMD EPYC), summing to 1.9 min.", "BoltzTraP2, band interpolation and Boltzmann transport, 4 runs (8 atoms, 5 bands): from 4 s (56 irreducible k-points) to 7 s (720 irreducible k-points) on 4 vCPUs (AMD EPYC), summing to 19 s.", "Together these used 35 vCPU-minutes."]}}